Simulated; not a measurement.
{"fragment": "N2H4", "formula": "H4N2", "covered_by": "C6H6*, 2 in the cell, or 1.2 a nm²", "abbreviations": {"C6H6": "benzene, C6H6"}, "face": "Mo(321)", "about": "Part of a network of reactions for the thermal atomic layer deposition of Mo on itself. The slab was cut from the crystal at rev-vdW-DF2's lattice (a = 3.149 Å), and is 8.2 Å thick, with its lowest 45% of atoms held. It has narrow (110) terraces, between close-packed steps. In rev-vdW-DF2's tests of this slab with Cl, CO and an adatom, a finer k-mesh than the energies' moved an energy of adsorption by up to 0.02 eV (0.9%), a wider cell (where the site was the same) by 0.010 eV (0.5%), and more held layers by 0.007 eV (0.4%), where the percentages are of those energies' mean size.", "method": "Plane-wave PAW DFT in our DFT code. rev-vdW-DF2 made the structures and vibrations, from starts that learned potentials proposed, and r²SCAN+rVV10, optB88-vdW and RPBE are single points on those structures. optB88-vdW is close kin to rev-vdW-DF2, so their agreement shows little. RPBE has no dispersion, so it binds large fragments too weakly, to the slab and to each other. A star marks what is adsorbed. Energies are electronic, with no zero-point energy unless they say so. PET-MAD ran with D3 dispersion. The slab is Mo99, with its lowest 45 atoms held, in a cell of 1.67 nm² by 25 Å, with a dipole correction. Its k-mesh is 2×2 shifted for structures and 2×2 shifted for energies, which are extrapolated from a Gaussian smearing of 0.2 eV. Each energy had a search for lower electronic states. rev-vdW-DF2's also tested for a magnet, and the other methods have spin only where it found one. In a bond or a structure the slab's atoms are marked (s) and the layer's (l), and z is from the slab's highest atom under the layer alone. Atoms count as bonded within 1.22 times the sum of their covalent radii plus 0.1 Å, and hollows of different stacking aren't told apart. Wavenumbers are with the slab held still, so by the reduced mass the stretch of a bond to one of its atoms is too low, by up to about half where that atom is much the lighter. The layer is held still too, so the stretch of a heavy atom's bond to one of its light atoms can be several times too low. The layer's copies are spectators, and whatever the equation names is added to them. Every structure has that same count, which stay whole on the slab but are arranged anew, and its energy is taken against the layer alone, as its own search arranged it, which needn't be the lowest way. What is added can squeeze the spectators into the rest of a small cell, which can cost more than on a wide face at this coverage. Only a metal atom that is added, bare or in a complex, may bond to spectators, and not if one of its ligands is their like. Any other bond to one counts as another species, and so as another step. Whether such a layer would form, or last at a process's temperature, isn't tested here.", "the_layer_alone_in_rev-vdW-DF2": {"copies_by_their_bonds": {"C to 1 Mo (×2); C to 2 Mo (×4)": 2}}, "known_errors": ["Against 9 binding energies of H, O and small molecules on Ru, Rh and Ir, derived from measurements, the mean absolute error was 0.33 eV (29% of the mean size) in rev-vdW-DF2, 0.49 (43%) in r²SCAN+rVV10, 0.33 (29%) in optB88-vdW and 0.29 (25%) in RPBE. In rev-vdW-DF2, all of them were too strong. RPBE's error is mostly that of NH₃ and two alkanes, which it binds too weakly or not at all. In rev-vdW-DF2, 7 differences between them of over 0.2 eV (0.61 on average) were 25% off, and 100% had the right sign. So rev-vdW-DF2 missed our pass mark (0.2 eV and 25%, with differences under 50% off and 85% right in sign). Trends between faces are barely tested. No measured case had a halogen, a precursor or a large ligand, or was on Mo or a compound.", "That check is of clean faces. Among spectators only two values were checked, water's binding among O on Ru and CO's barrier to burning among O on Rh (with 0.44 of a layer, against the measured 0.5), and the mean absolute error was 0.18 eV (20% of the mean size) in rev-vdW-DF2, 0.33 (37%) in r²SCAN+rVV10, 0.18 (21%) in optB88-vdW and 0.27 (30%) in RPBE. These are too few for a pass.", "A lower arrangement may exist. A fragment that is no step's reactant has seldom had such a start.", "Of 161 random states and tops on covered faces, a search twice as long from another seed found one lower by over 0.1 eV for 29 (18%), by 1.12 eV at most, and only a higher one for 25. It found one for 1 of the 2 that had none.", "In 14 random cases with no spin in the narrower cells, VASP's r²SCAN+rVV10 gave the saddles' heights over their two ends within 0.008 eV of this program's on average (1.0% of their mean size), and 0.04 eV at worst."], "search": "The learned potential PET-MAD relaxed 65 starts, and then 32 changes to the lowest. Another learned potential relaxed the lowest again. DFT relaxed 4 of the proposed structures.", "reaction": "N2H4(g) → N2H4*", "its_energy_eV": {"covered": {"rev-vdW-DF2": -1.75, "r²SCAN+rVV10": -1.88, "optB88-vdW": -1.74, "RPBE": -0.96, "range": "0.92 eV, 58% of their mean size (0.14 eV without RPBE)", "signs": "agree"}, "clean": {"rev-vdW-DF2": -1.87, "r²SCAN+rVV10": -2.05, "optB88-vdW": -1.85, "RPBE": -1.14}}, "rise_from_the_clean_face_eV": {"rev-vdW-DF2": 0.13, "r²SCAN+rVV10": 0.17, "optB88-vdW": 0.11, "RPBE": 0.18, "range": "0.07 eV, 47% of their mean size (0.06 eV without RPBE)", "signs": "agree"}, "in_rev-vdW-DF2": {"bonded": "N to 1 Mo (×2)", "bonded_on_the_clean_face": "N to 1 Mo (×2)", "bonds_to_the_slab_Å": {"N1–Mo(s)": [2.28], "N4–Mo(s)": [2.3]}, "own_bonds_Å": {"N1–H2": 1.03, "N1–H3": 1.03, "N1–N4": 1.47, "N4–H5": 1.03, "N4–H6": 1.04}, "bader_charge_e": 0.01, "bader_charges_e": {"N1": -0.74, "H2": 0.38, "H3": 0.38, "N4": -0.76, "H5": 0.36, "H6": 0.39}, "work_function_eV": {"the_layer_alone": 3.82, "with_it": 3.23}, "wavenumbers_cm-1": "59 146 162 296 344 452 533 850 1022 1052 1166 1314 1526 1549 3075 3276 3294 3392", "to_the_nearest_spectators_Å": ["H3–H(l) 3.20", "H6–H(l) 3.78"], "structure_Å": "N1 0.00 0.00 2.03; H2 0.39 -0.71 2.66; H3 -0.86 0.38 2.44; N4 1.01 1.04 1.84; H5 1.40 1.36 2.74; H6 0.53 1.84 1.37; Mo(s) -0.16 -0.93 -0.05; Mo(s) 2.27 0.52 -0.02; H(l) -3.91 1.23 1.94; H(l) 1.56 5.41 2.03"}, "notes": ["Some of the clean face's values are from a cell of another width."], "run_times": ["a search for a fragment's layers with the learned potential PET-MAD (207 atoms): 6,317 s on 16 vCPUs (AMD EPYC).", "anneals by molecular dynamics, and relaxations with a learned potential, and not DFT (123 atoms): 147 s on one shared H100.", "relaxations with a learned potential, and not DFT, 2 runs (123 to 129 atoms): 2 s each on one shared H100.", "rev-vdW-DF2 relaxation of a slab in our DFT code, 8 runs (123 to 129 atoms): 201 to 458 s each on 16 vCPUs (AMD EPYC, Intel Xeon).", "rev-vdW-DF2 single point on a slab in our DFT code, with a search for lower electronic states, 4 runs (123 to 129 atoms): 87 to 1,663 s each on 16 vCPUs (AMD EPYC, Intel Xeon).", "a search for a fragment's poses with the learned potential PET-MAD (105 atoms): 317 s on 16 vCPUs (Intel Xeon).", "a search for a fragment's poses among spectators with the learned potential PET-MAD (129 atoms): 392 s on 16 vCPUs (Intel Xeon).", "r²SCAN+rVV10 single point on a slab in our DFT code, with a search for lower electronic states, 2 runs (123 to 129 atoms): 324 to 361 s each on 16 vCPUs (Intel Xeon).", "optB88-vdW single point on a slab in our DFT code, with a search for lower electronic states, 2 runs (123 to 129 atoms): 67 to 144 s each on 16 vCPUs (AMD EPYC, Intel Xeon).", "RPBE single point on a slab in our DFT code, with a search for lower electronic states, 2 runs (123 to 129 atoms): 43 to 67 s each on 16 vCPUs (AMD EPYC).", "rev-vdW-DF2 force constants of an adsorbate by finite differences in our DFT code (129 atoms): 1,408 s on 16 vCPUs (AMD EPYC)."]}